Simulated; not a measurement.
{"formula": "Cs2KHfOF5", "space_group": "I4mm", "property": "electric field gradients and quadrupole couplings", "method": {"name": "r²SCAN", "program": "dft", "known_error": "In our tests on 74 crystals, 83 quadrupole couplings of various elements lay typically 10% from the measured ones, and within 25% four times in five, though small ones can be far off."}, "notes": ["The gradients are for atoms at rest. Vzz is the tensor's principal value of largest size. A coupling is the size of eQVzz/h, for the isotope's tabulated quadrupole moment Q (Stone, IAEA, INDC(NDS)-0833, 2021). A site's number counts its element's sites in the structure's order.", "Spin–orbit coupling is left out, which can move the gradients at and beside Hf. In our tests it moved some heavy elements' by next to nothing, and Bi's in Bi₂Se₃ by over half.", "The remaining notes are on the crystal's structure and ground state.", "The gap of a halide in r²SCAN is typically 25 to 35% too narrow, by our tests."], "caution": "Some of these results are doubtful; see the notes after them.", "structure": {"cell": {"a": 6.53, "c": 9.342}, "sites": [["Cs", "4b", 0, 0.5, 0], ["K", "2a", 0, 0, 0.2427], ["Hf", "2a", 0, 0, 0.7622], ["O", "2a", 0, 0, 0.9621], ["F", "2a", 0, 0, 0.527], ["F", "8c", 0.2205, 0.2205, 0.7379]], "relaxed_in": "r²SCAN", "starting_structure": "a calculated one from the Alexandria database"}, "values": {"sites": {"Cs": {"Vzz_1e21_V_per_m2": -5.09, "asymmetry": 0.86, "isotope": "133Cs", "quadrupole_coupling_size_MHz": 0.422, "highest_NQR_line_MHz": 0.083}, "K": {"Vzz_1e21_V_per_m2": -1.28, "asymmetry": 0.0, "Vzz_axis": "along c (along its bonds to F and O)", "isotope": "39K", "quadrupole_coupling_size_MHz": 1.86, "highest_NQR_line_MHz": 0.93}, "Hf": {"Vzz_1e21_V_per_m2": -24.6, "asymmetry": 0.0, "isotope": "177Hf", "quadrupole_coupling_size_MHz": 2001, "highest_NQR_line_MHz": 429}, "O": {"Vzz_1e21_V_per_m2": -4.31, "asymmetry": 0.0, "isotope": "17O", "quadrupole_coupling_size_MHz": 2.67, "highest_NQR_line_MHz": 0.801}, "F1": {"Vzz_1e21_V_per_m2": 1.96, "asymmetry": 0.0}, "F2": {"Vzz_1e21_V_per_m2": 2.83, "asymmetry": 0.76}}}, "ground_state": {"method": "r²SCAN", "program": "dft", "energy_above_hull_meV_per_atom": 4, "magnetic_order": "none"}, "notes_on_the_results": {"notes": ["Where the asymmetry is near 1, Vzz's sign and axis say little."]}, "run_times": {"this_property": ["r²SCAN single point with electric field gradients (10 atoms, 200 k-points): 14 s on 4 vCPUs (AMD EPYC)."]}}